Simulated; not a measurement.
{"formula": "Gd3CuSiS7", "space_group": "P6_3", "property": "piezoelectric response", "method": {"name": "r²SCAN, from the Berry phases and stresses of strained cells, the Born charges and the vibrations at Γ, at 0 K, with those charges from Berry phases, and with the electronic permittivity in HSE06, in its magnetic order and averaged over that order's domains", "program": "dft", "known_error": "In our tests of r²SCAN on three crystals like wurtzite, d₃₃ was 2 to 20% from the measured one, and a soft crystal's coefficients, or those whose electrons' and atoms' parts largely cancel, can be much further off; none of those tests was on a magnet."}, "notes": ["Perturbation theory here doesn't take r²SCAN with spin, so the electronic permittivity, on which k² and g rest in part, is HSE06's. In our tests HSE06's electronic permittivity was 5% below the measured one in MnO, and 7 to 25% below PBEsol+U's in four oxides.", "The coefficients are the independent ones of one structural domain, in Voigt's notation, with x along a and y in the plane of a and b. e is for a held strain, and d for a free crystal. Both change sign in the inverted crystal.", "The remaining notes are on the crystal's structure and ground state.", "The gap in r²SCAN is typically 20 to 30% too narrow, by our tests.", "r²SCAN can choose the wrong magnetic order, or give one to a crystal that really has none."], "caution": "The crystal's structure or ground state is in some doubt; see the notes after the results.", "values": {"largest_longitudinal_e_C_per_m2": 1.22, "largest_longitudinal_d_pC_per_N": 21.5, "largest_shear_d_pC_per_N": 24.9, "size_of_hydrostatic_d_pC_per_N": 3.3, "largest_longitudinal_g_mV_m_per_N": 117, "largest_thickness_coupling_k2_percent": 8.9, "largest_shear_thickness_coupling_k2_percent": 10.5, "largest_clamped_film_e31f_C_per_m2": 1.07, "largest_harvesting_figure_GPa": 7.0, "e_C_per_m2": {"e14": -0.07, "e15": -0.26, "e31": -0.44, "e33": 1.22}, "d_pC_per_N": {"d14": -1.9, "d15": -6.5, "d31": -9.1, "d33": 21.5}, "elastic_constants_GPa": {"C11": 132, "C12": 41.9, "C13": 53.0, "C33": 101, "C44": 39.7}}, "structure": {"cell": {"a": 9.976, "c": 5.72}, "sites": [["Gd", "6c", 0.1271, 0.3571, 0], ["Cu", "2a", 0, 0, 0.4634], ["Si", "2b", "1/3", "2/3", 0.5888], ["S", "2b", "1/3", "2/3", 0.2217], ["S", "6c", 0.0911, 0.2544, 0.4771], ["S", "6c", 0.1088, 0.5851, 0.7349]], "relaxed_in": "r²SCAN", "starting_structure": "a calculated one from the Materials Project"}, "ground_state": {"method": "r²SCAN", "program": "dft", "energy_above_hull_meV_per_atom": 0, "magnetic_order": "ferrimagnetic", "kind_of_order_is_decided_in_this_method": false}, "notes_on_the_results": {"notes": ["The longitudinal e is largest in size along c, at +1.22 C/m². Of that, +0.17 comes from the electrons with the atoms held, and +1.05 from the atoms' shifts, to which the vibration at 170 cm⁻¹ (66% S and 25% Gd, by kinetic energy) gives +0.68.", "A plate's most nearly longitudinal thickness vibration has a coupling k² of up to 8.9%, with the plate's normal along c. Along it, the static permittivity with the cell held is 16.8, and the stiffness against stretching is 101 GPa. A shear thickness vibration's k² is up to 10.5%, with the normal along any direction 33° from c. Its motion is along (x, y, z) = (0.79, −0.03, −0.62) if the normal lies between x and z, with an e of 0.73 C/m² in size and a stiffness at zero field of 32.0 GPa. The static permittivity along that normal is 16.0.", "In a film that its substrate holds in the plane, the transverse coefficient e₃₁,f, which is the charge on its faces for a stretch in the plane, is up to 1.07 C/m² in size, with the film's normal along c. With that normal, e₃₁,f is −1.07 C/m² for any stretch in the plane. Of the −1.07, −0.14 comes from the electrons with the atoms held, and −0.93 from the atoms' shifts. The harvesting figure e₃₁,f²/ε is up to 7.0 GPa, with the normal along c, where the film's relative permittivity is 18.5.", "In size, the largest longitudinal d is 21.5 pC/N, along c. The largest voltage coefficient g of a plate with electrodes on its faces, which is d over the free crystal's permittivity, both along its normal, is 117 mV m/N, along c. The largest shear coefficient of any cut is 24.9 pC/N in size, with the field along any direction 33° from c, and the shear in a plane that contains the field. The hydrostatic coefficient, which is the polarisation that an equal pressure on all sides gives, is 3.3 pC/N in size. For a field along the polar axis, in whichever sense gives the larger result, the least of the three principal strain coefficients is −9.1 pC/N.", "For comparison, the crystal was relaxed again and calculated wholly in PBEsol. Its volume there is 4.1% smaller. Its gap on the k-mesh is then 1.26 eV. That gives a largest longitudinal e of 0.80 C/m² and d of 12.2 pC/N. That relaxation, and any run in PBEsol with phonons or Berry phases, count in this record's times, but not in its values.", "The remaining notes are on the crystal's structure and ground state.", "The magnetic order is undecided, since the lowest states are too close to rank with confidence.", "The gap depends on the order: in r²SCAN and on the same k-points, another state, with opposed spins and no net moment, has a gap that is 0.05 eV wider."]}, "run_times": {"this_property": ["r²SCAN finite-difference Γ-point phonons with their ground state (24 atoms, 45 k-points, spin-polarised): 55 min on 16 vCPUs (Intel Xeon).", "r²SCAN single point with Berry-phase polarisation, 82 runs (24 atoms, 45 k-points, spin-polarised): 21 s to 1.7 min each on 16 vCPUs, summing to 79 min.", "HSE06 single point (24 atoms, 12 k-points, spin-polarised): 83 s on 16 vCPUs (AMD EPYC).", "HSE06 DFPT permittivity and Born charges with their ground state (24 atoms, 12 k-points, further k-points of its own for the field's response, spin-polarised): 18 min on 32 vCPUs (Intel Xeon).", "PBEsol single point (24 atoms, 36 k-points, spin-polarised): 63 s on 4 vCPUs (AMD EPYC).", "PBEsol single point (24 atoms, 96 k-points, spin-polarised): 27 s on 16 vCPUs (AMD EPYC).", "PBEsol relaxation (24 atoms, 36 k-points, spin-polarised, 6 steps): 33 s on 16 vCPUs (AMD EPYC).", "PBEsol single point with band energies, 2 runs (24 atoms, 96 k-points, spin-polarised): 51 s (bands at 26 k-points) and 91 s (bands at 74 k-points) on 16 vCPUs (AMD EPYC).", "PBEsol DFPT Γ-point phonons, permittivity and Born charges with their ground state (24 atoms, 48 k-points, further k-points of its own for the field's response, spin-polarised): 9.5 min on 16 vCPUs (Intel Xeon).", "PBEsol single point with Berry-phase polarisation, 9 runs (24 atoms, 96 k-points, spin-polarised): 51 s to 2.0 min each on 16 vCPUs (Intel Xeon), summing to 11 min.", "Together these used 52 vCPU-hours."]}}